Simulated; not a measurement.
{"formula": "Mn2FeCoP2", "space_group": "Pmc2_1", "property": "orbital make-up of the electronic states", "method": {"name": "r²SCAN, with Löwdin's projections of the states", "program": "our DFT code", "known_error": "In our tests on 61 crystals, our DFT code and VASP agreed within 0.05 eV on a centre and 1 point on a share nine times in ten, but another choice of orbitals often changes a share by 10 to 60% of itself, and typically moves a centre by 0.1 eV, or by 0.3 for an early metal's d and 0.7 for a metal's p."}, "notes": ["Our DFT code projects the states on free atoms' orbitals, made orthogonal by Löwdin's method, and our own script averages over energy, so counts and shares are approximate.", "A shell's centre is the mean energy of the middle 80% of its filled states, over all its element's atoms, and its marks are the means around their 10% and 90% points. Its count includes its share of the bonds, so a formally empty shell has one too.", "Energies are from the Fermi level, and states are counted down to −12 eV, or −17 for P 3p. A shell may have gaps between its marks, so its centre is a mean and needn't be a level. Weight in a distant band can pull a mark far out, and the centre too.", "Densities of states are of both spins, and are converged to about 5%, except beside narrow peaks and in dips. Those at the Fermi level are averaged over about 0.1 eV, so beside a steep edge they take in its tail.", "The rest of the states lies in shells that aren't named, such as most elements' outer s, or in no orbital, as between the atoms. Most metals' empty p shells aren't projected on, so their neighbours' counts and shares take in part of that weight.", "The remaining notes are on the crystal's structure and ground state.", "r²SCAN puts the magnetic metals Cr, Fe and Co too low in energy beside many of their compounds, so one that has been made can seem unstable, most of all where that element is among its competing phases.", "A non-collinear magnetic order, of which none was calculated, may be lower.", "r²SCAN can give a metal moments that are too large, or that the real one lacks, and can choose the wrong order.", "r²SCAN's large moments on Mn made several metals' volumes over 5% too large in our tests."], "caution": "The crystal's structure or ground state is in some doubt; see the notes after the results.", "structure": {"cell": {"a": 3.569, "b": 6.603, "c": 5.949}, "sites": [["Mn", "2a", 0, 0.0764, 0], ["Mn", "2b", 0.5, 0.4229, 0.0352], ["Fe", "2a", 0, 0.3142, 0.3677], ["Co", "2b", 0.5, 0.1838, 0.6638], ["P", "2a", 0, 0.3719, 0.7387], ["P", "2b", 0.5, 0.1242, 0.2973]], "relaxed_in": "r²SCAN", "starting_structure": "a calculated one from the Materials Project"}, "values": {"filled_shells": {"Mn 3d": {"electrons_per_atom": 5.6, "centre_eV": -3.13, "lower_mark_eV": -5.5, "upper_mark_eV": -1.2}, "Fe 3d": {"electrons_per_atom": 7.0, "centre_eV": -2.4, "lower_mark_eV": -5.3, "upper_mark_eV": -0.8}, "Co 3d": {"electrons_per_atom": 8.0, "centre_eV": -2.47, "lower_mark_eV": -5.1, "upper_mark_eV": -1.0}, "P 3p": {"electrons_per_atom": 3.9, "centre_eV": -5.68, "lower_mark_eV": -7.6, "upper_mark_eV": -2.5}}, "states_at_the_fermi_level_per_eV_per_atom": 0.44, "mean_states_per_eV_per_atom_in_ranges_from_the_fermi_level": {"−1.5 to 0 eV": 0.7, "−0.3 to 0 eV": 0.42, "0 to 0.3 eV": 0.42, "0 to 1.5 eV": 0.68}, "shares_at_the_fermi_level_percent": {"Mn 3d": 36, "Fe 3d": 24, "Co 3d": 19, "P 3p": 12, "the rest": 8}, "states_at_the_fermi_level_per_eV_per_atom_of_its_element": {"Mn 3d": 0.48, "Fe 3d": 0.63, "Co 3d": 0.51, "P 3p": 0.16}}, "ground_state": {"method": "r²SCAN", "program": "our DFT code", "energy_above_hull_meV_per_atom": 12, "magnetic_order": "antiferromagnetic"}, "notes_on_the_results": {"notes": ["Within 1.5 eV of the Fermi level the density of states, per eV and atom and averaged over about 0.1 eV, is highest (1.25) at −1.10 eV. Within 1.5 eV of the Fermi level it is lowest (0.22) at −0.45 eV.", "The remaining notes are on the crystal's structure and ground state.", "Against the structure on which the magnetic orders were first compared, the lowest one's relaxation strains the crystal by up to 1.7% and shifts atoms by up to 0.05 Å."]}, "run_times": {"this_property": ["Our DFT code, r²SCAN single point with density of states (24 atoms, 180 k-points, 990-point k-mesh for the density of states, spin-polarised): 3.5 min on 16 vCPUs (AMD EPYC)."]}}